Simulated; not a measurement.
{"formula": "RaAgF6", "space_group": "R-3m", "property": "relaxed structure and formation energy", "method": {"name": "r²SCAN", "program": "dft", "known_error": "On oxides and halides in our tests, it missed measured formation enthalpies by 0.07 eV per atom and volumes by 1% on average."}, "notes": ["A learned potential took the relaxation's first steps, and DFT finished it. No distortion of lower symmetry was looked for, except any that an order of spins or orbitals brings, so the crystal may be unstable against one.", "The values with spin–orbit coupling rest on a further run, with no atom moved and the spins started along c. All the others leave it out.", "The hull is built from a list of measured and predicted phases of these elements, in the same method. Most of those were relaxed by a learned potential and then loosely by DFT, which in a few left the potential's cell as it was.", "In our tests the cohesive energies of 22 transition metals missed by 0.4 eV per atom on average, and a compound carries its elements' errors in proportion.", "The states at the Fermi level are averaged over about 0.1 eV.", "The formation energy is relative to fcc Ag, bcc Ra and F₂ molecules.", "Our list of phases has no other structure of this formula, so none was compared.", "Nearly all the compounds of Ra from which the hull is built are copies of like elements' compounds, so a missing competing phase is likelier than usual.", "Radium has no stable isotope, so this crystal is radioactive.", "Without a U, r²SCAN can turn an insulating oxide or halide with moments into a metal.", "r²SCAN can give a metal moments that are too large, or that the real one lacks, and can choose the wrong order."], "caution": "Some of these results are doubtful; see the notes after them.", "structure": {"cell": {"a": 7.661, "c": 7.371}, "sites": [["Ag", "3a", 0, 0, 0], ["Ra", "3b", 0, 0, 0.5], ["F", "18h", 0.1169, 0.8831, 0.167]], "relaxed_in": "r²SCAN", "before_relaxation": {"source": "a guess, made by putting other elements into another crystal's structure, with its cell estimated from like compounds, by learned potentials and a fit to DFT's volumes", "space_group": "R-3m", "cell": {"a": 7.634, "c": 7.29}, "sites": [["Ag", "3a", 0, 0, 0], ["Ra", "3b", 0, 0, 0.5], ["F", "18h", 0.1182, 0.8818, 0.1795]]}}, "values": {"formation_energy_eV_per_atom": -2.22, "energy_above_hull_meV_per_atom": 0, "cohesive_energy_eV_per_atom": 3.42, "band_gap_eV": 0.0, "states_at_fermi_level_per_eV_per_atom": 0.54, "unenhanced_sommerfeld_coefficient_mJ_per_K2_per_mol_of_atoms": 1.28, "density_g_per_cm3": 5.95, "volume_Å3_per_atom": 15.61, "magnetic_order": "ferromagnetic", "kind_of_order_is_decided_in_this_method": false, "net_moment_μB_per_formula_unit": 1.0, "formation_energy_with_spin_orbit_eV_per_atom": -2.222, "band_gap_with_spin_orbit_eV": 0.0, "states_at_fermi_level_with_spin_orbit_per_eV_per_atom": 0.55, "dimensions_of_bonding": 3, "is_polar": false, "nearest_neighbours_Å": {"Ag–F": 1.98, "Ra–F": 2.87}, "neighbours": {"Ag": "6 F at 1.98 Å [AgF₆ octahedron, angles 85 to 95°]", "Ra": "12 F (6 at 2.87 and 6 at 2.90 Å)", "F": "1 Ag at 1.98 Å and 2 Ra at 2.87 and 2.90 Å"}, "shortest_distances_of_other_pairs_Å": {"Ag–Ra": 3.69}, "lowest_mixture_of_other_formulas": [{"formula": "RaAg2F8", "space_group": "I-4", "share_of_atoms": 0.688, "formation_energy_eV_per_atom": -2.047, "structure_is_by_analogy": true}, {"formula": "RaF4", "space_group": "P2_1/m", "share_of_atoms": 0.312, "formation_energy_eV_per_atom": -2.482, "structure_is_by_analogy": true}], "energy_above_that_mixture_meV_per_atom": -37}, "notes_on_the_results": {"notes": ["Through its 6 F, Ag shares faces with 2 Ra, and corners with 6 Ra. Through its 12 F, Ra shares faces with 2 Ag, edges with 6 Ra, and corners with 6 Ag.", "The relaxed crystal is itself among the listed phases, one built by analogy with a form of BaAgF₆.", "The magnetic order is undecided, since the lowest states are too close to rank with confidence.", "The Ag ions lie on a symmetry axis and, by a rough count from the net moment, may have their d level partly filled. Uniform strains that split it led to no clearly lower state, but no run started from a Jahn–Teller distortion that alternates from ion to ion. So r²SCAN could have missed a gap that needs such a distortion, or an order of the orbitals or charges."]}, "run_times": {"relaxation_and_ground_state": ["The learned potential PET-MAD, first guess at the structure, which DFT may not use (8 atoms): 10 s on 4 vCPUs (Intel Xeon).", "r²SCAN single point, 9 runs: from 6 s (8 atoms, 175 k-points, light settings) to 23 s (8 atoms, 100 k-points, spin-polarised, light settings) on 4 vCPUs (AMD EPYC), summing to 2.3 min.", "r²SCAN single point, 6 runs (spin-polarised): from 14 s (16 atoms, 80 k-points, light settings) to 41 s (32 atoms, 40 k-points, light settings) on 16 vCPUs, summing to 2.4 min.", "r²SCAN relaxation (8 atoms, 320 k-points, spin-polarised, 8 steps): 39 s on 16 vCPUs (AMD EPYC).", "r²SCAN single point with band energies, 2 runs (8 atoms, 800 k-points, spin-polarised): 16 s (bands at 8 k-points) and 23 s (bands at 226 k-points) on 16 vCPUs (AMD EPYC).", "r²SCAN single point with density of states (8 atoms, 175 k-points, 1,400-point k-mesh for the density of states, spin-polarised): 30 s on 16 vCPUs (Intel Xeon).", "r²SCAN+SOC single point with density of states (8 atoms, 175 k-points, 1,400-point k-mesh for the density of states): 56 s on 16 vCPUs (AMD EPYC).", "Together these used 92 vCPU-minutes."]}}